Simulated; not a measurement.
{"formula": "CuHfF6", "space_group": "C2/m", "property": "Bader charges", "method": {"name": "r²SCAN+U (U = 3 eV on Cu), with Bader's analysis of the density", "program": "our DFT code", "known_error": "In our tests on over 100 crystals, our DFT code's and VASP's mean charges of an element differed by 0.01 e in the median, and by about 0.3 e at most, in perchlorates, where our DFT code's match a calculation with all the electrons."}, "notes": ["A Bader charge is not an oxidation state: in a salt it's usually smaller, and in an alloy it also counts how the atoms share the space.", "Our own script averages the atoms' charges, and gives any maximum of the density on a bond between two like atoms of a non-metal or metalloid to those atoms.", "The values leave out spin–orbit coupling.", "The remaining notes are on the crystal's structure and ground state.", "In our tests on five chlorides and bromides, the gap in r²SCAN with a U was up to 1.5 eV too narrow. We have tested no fluoride, whose gap may be several eV too narrow.", "r²SCAN+U can choose the wrong magnetic order, or give one to a crystal that really has none."], "values": {"mean_charges_e": {"Cu": 1.54, "Hf": 2.94, "F": -0.75}, "mean_basin_volumes_Å3": {"Cu": 8.7, "Hf": 9.8, "F": 15.9}}, "structure": {"cell": {"a": 7.701, "b": 8.138, "c": 5.502, "beta": 133.75}, "sites": [["Cu", "2a", 0, 0, 0], ["Hf", "2b", 0, 0.5, 0], ["F", "4g", 0, 0.2558, 0], ["F", "4i", 0.1966, 0, 0.9083], ["F", "4i", 0.3008, 0, 0.5062]], "relaxed_in": "r²SCAN+U (U = 3 eV on Cu)", "starting_structure": "a calculated one, made by putting other elements into a structure from the Materials Project or the Crystallography Open Database and relaxing it with the learned potential PET-OMat"}, "ground_state": {"method": "r²SCAN+U", "program": "our DFT code", "energy_above_hull_meV_per_atom": 37, "magnetic_order": "antiferromagnetic"}, "notes_on_the_results": {"notes": ["The basins leave out 8% of the cell, where the density is under 0.001 electrons per bohr³."]}, "run_times": {"this_property": ["Our DFT code, r²SCAN+U single point with Bader charges (16 atoms, 180 k-points, spin-polarised): 67 s on 16 vCPUs (AMD EPYC)."]}}